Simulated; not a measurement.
{"formula": "MgTiIn", "space_group": "Pmmn", "property": "plasma frequency and Fermi velocity", "method": {"name": "r²SCAN", "program": "The DFT code and BoltzTraP2 26.3.1", "known_error": "In our tests on 28 metals, its plasma frequencies missed the measured ones by 13% in the median and were mostly too high, most of all in the magnets Fe and FeSn, at 1.7 and 2.6 times the measured."}, "notes": ["BoltzTraP2 interpolated the bands from 14346 irreducible k-points. The sums over the Fermi surface are at 300 K, without spin–orbit coupling, averaged over magnetic domains. The plasma frequency is Drude's, unscreened. All electrons are taken to have one mean free path λ, which isn't calculated. Correlations that make electrons heavier are left out.", "These are the figures of the magnetic order that is given, and can change much with that order."], "caution": "The crystal's structure or ground state is in some doubt; see the notes after the results.", "values": {"plasma_frequency_eV": 2.82, "rms_fermi_velocity_1e5_m_per_s": 3.87, "resistivity_times_mean_free_path_1e-16_ohm_m2": 27.2, "lowest_plasma_frequency_eV": 1.89, "highest_plasma_frequency_eV": 3.25, "resistivity_times_mean_free_path_along_best_axis_1e-16_ohm_m2": 21.5, "resistivity_times_mean_free_path_along_worst_axis_1e-16_ohm_m2": 50.9}, "structure": {"origin_choice": 2, "cell": {"a": 3.3, "b": 3.783, "c": 9.723}, "sites": [["Mg", "2a", 0.25, 0.25, 0.0929], ["Ti", "2a", 0.25, 0.25, 0.4287], ["In", "2a", 0.25, 0.25, 0.7355]], "relaxed_in": "r²SCAN", "starting_structure": "a calculated one from the Alexandria database"}, "ground_state": {"method": "r²SCAN", "program": "dft", "energy_above_hull_meV_per_atom": 55, "magnetic_order": "antiferromagnetic"}, "notes_on_the_results": {"notes": ["The plasma frequency is 3.25 eV along b, 3.12 along a and 1.89 along c, with a root mean square of 2.82. On their own k-mesh, these sums have 0.41 states per eV and atom at the Fermi level.", "The resistivity times λ is 21.5 × 10⁻¹⁶ Ω m² along a, 22.6 along b and 50.9 along c, with a harmonic mean of 27.2.", "The remaining notes are on the crystal's structure and ground state.", "Only some starts reach its moments, and DFT often gives such a metal moments that the real one lacks, so this one's may not be real.", "In its magnetic order, a distortion strains the crystal by up to 0.9%, which is averaged out in the structure that is given."]}, "run_times": {"this_property": ["r²SCAN single point with band energies, 31 runs (12 atoms, 384 k-points, spin-polarised): from 24 s (bands at 93 k-points) to 91 s (bands at 935 k-points) on 16 vCPUs (AMD EPYC), summing to 35 min.", "BoltzTraP2, band interpolation and Boltzmann transport, 4 runs (12 atoms, 14 bands): from 5 s (93 irreducible k-points) to 23 s (1,870 irreducible k-points) on 4 vCPUs (AMD EPYC), summing to 38 s.", "BoltzTraP2, band interpolation and Boltzmann transport, 2 runs (12 atoms, 14 bands): 66 s (5,285 irreducible k-points) and 14 min (14,346 irreducible k-points) on 32 vCPUs.", "Together these used 18 vCPU-hours."]}}